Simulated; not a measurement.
{"formula": "Co4Si", "space_group": "I4/m", "property": "magnetic ordering temperature, exchange couplings and magnons", "method": {"name": "r²SCAN linear response, with a classical Monte Carlo", "program": "The DFT code and UppASD 6.0.2"}, "notes": ["The spins are turned slightly, with all the electrons free to relax, and the energy is mapped on E = −Σ J e·e over pairs of unit vectors, so a positive J favours parallel spins.", "The Curie–Weiss temperature is much rougher than an ordering temperature, and can have the wrong sign where couplings compete.", "A coupling's neighbours are the number of such pairs that an atom of its first site has, on average.", "The remaining notes are on the crystal's structure and ground state.", "r²SCAN puts the magnetic metals Cr, Fe and Co too low in energy beside many of their compounds, so one that has been made can seem unstable, most of all where that element is among its competing phases.", "r²SCAN can give a metal moments that are too large, or that the real one lacks, and can choose the wrong order."], "caution": "Some of these results are doubtful; see the notes after them.", "values": {"curie_temperature_K": 970, "mean_field_temperature_K": 1350, "curie_weiss_temperature_K": 1350, "model_keeps_the_order": true, "magnon_bandwidth_meV": 667, "spin_wave_stiffness_meV_Å2": 391, "exchange_stiffness_pJ_per_m": 19, "mean_spins_with_what_they_induce_μB": {"Co": 1.61}, "chief_couplings": [{"pair": "Co–Co", "distance_Å": 2.44, "neighbours": 1, "J_meV": 41.5}, {"pair": "Co–Co", "distance_Å": 2.49, "neighbours": 8, "J_meV": 40.9}, {"pair": "Co–Co", "distance_Å": 3.44, "neighbours": 2, "J_meV": -5.4}, {"pair": "Co–Co", "distance_Å": 3.51, "neighbours": 1, "J_meV": -4.0}, {"pair": "Co–Co", "distance_Å": 3.59, "neighbours": 2, "J_meV": -6.3}, {"pair": "Co–Co", "distance_Å": 4.27, "neighbours": 4, "J_meV": 2.9}, {"pair": "Co–Co", "distance_Å": 4.27, "neighbours": 8, "J_meV": -0.1}, {"pair": "Co–Co", "distance_Å": 4.31, "neighbours": 2, "J_meV": 4.2}, {"pair": "Co–Co", "distance_Å": 4.92, "neighbours": 2, "J_meV": -4.6}]}, "structure": {"cell": {"a": 5.488, "c": 3.594}, "sites": [["Co", "8h", 0.1972, 0.3969, 0], ["Si", "2a", 0, 0, 0]], "relaxed_in": "r²SCAN", "starting_structure": "a calculated one from the Alexandria database"}, "ground_state": {"method": "r²SCAN", "program": "dft", "energy_above_hull_meV_per_atom": 84, "magnetic_order": "ferromagnetic"}, "notes_on_the_results": {"notes": ["In this calculation it is a metal.", "All of one atom's couplings add up to: Co +348 meV. The model fades them out between 12 and 24 Å, and each sum is of the faded ones, though the chief couplings are given whole.", "In the model this order is stable against every small turn, so no spiral, canting or other order lies lower.", "The magnons are from linear spin-wave theory without anisotropy. The higher magnons would be broadened by the electrons' spin flips.", "The response is on a k-mesh of 2,430 points, with a smearing of 0.1 eV.", "A metal's distant couplings converge slowly. In our test on 142 metals of up to 16 atoms, by the force theorem, a k-mesh 1.5 times as fine, with the couplings faded out by 36 Å, changed the mean-field temperature by a median 1%. It changed those stiffnesses and magnon speeds that we would give as values by a median 3%, and one in ten by over 14%, and it reversed the order's stability against small turns in 9 of the metals.", "The remaining notes are on the crystal's structure and ground state.", "Another structure of this formula, one from Alexandria in space group P-1, lies 11 meV per atom below the crystal."]}, "run_times": {"this_property": ["r²SCAN single point (5 atoms, 256 k-points, spin-polarised, light settings): 6 s on 4 vCPUs (AMD EPYC).", "r²SCAN single point with exchange couplings (5 atoms, 2,430 k-points, spin-polarised): 50 min on 4 vCPUs (Intel Xeon).", "UppASD, classical Heisenberg Monte Carlo temperature scan with the model's ground state and spin waves (4 spins and 8,560 couplings per cell, supercells of some thousands of spins): 14 min on 4 vCPUs (AMD EPYC).", "Together these used 4.3 vCPU-hours."]}}